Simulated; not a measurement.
{"formula": "GaSe", "space_group": "P6_3mc", "property": "large polarons", "method": {"name": "r²SCAN+rVV10, by Fröhlich's model and Feynman's solution of it, from the band masses, the Born charges and the vibrations at Γ, with the response to a field in r²SCAN", "program": "dft", "known_error": "In our tests on six simple semiconductors and halides, the electrons' coupling lay within 20% of the value that follows from measurements in five (listed by Devreese, arXiv:cond-mat/0004497) and was half of it in CuCl (whose measured phonon we took from memory), and holes, edges of d or f bands and compounds of Pb, Bi or Po weren't tested."}, "notes": ["Spin–orbit coupling is left out. Where the edge is made of the p, d or f levels of Se, it can change a mass severalfold, and the other values change with the mass.", "Masses are in electron masses, at the polar phonons' energy from each band edge, and α is the Fröhlich coupling. The model leaves out short-range forces, which can trap a carrier whatever its α.", "The remaining notes are on the crystal's structure and ground state.", "The gap in r²SCAN+rVV10 is typically 20 to 30% too narrow, by our tests."], "caution": "Some of these results are doubtful; see the notes after them.", "values": {"electron_frohlich_coupling": null, "electron_polaron_binding_meV": null, "electron_polaron_mass_m_e": null, "hole_frohlich_coupling": 0.534, "hole_polaron_binding_meV": 17, "hole_polaron_mass_m_e": 0.39, "mean_longitudinal_polar_phonon_meV": 31}, "structure": {"cell": {"a": 3.755, "c": 32.187}, "sites": [["Ga", "2a", 0, 0, 0], ["Ga", "2a", 0, 0, 0.0755], ["Ga", "2b", "1/3", "2/3", 0.2496], ["Ga", "2b", "1/3", "2/3", 0.3252], ["Se", "2a", 0, 0, 0.2137], ["Se", "2a", 0, 0, 0.3611], ["Se", "2b", "1/3", "2/3", 0.464], ["Se", "2b", "1/3", "2/3", 0.6115]], "relaxed_in": "r²SCAN+rVV10", "starting_structure": "a measured one from the Crystallography Open Database"}, "ground_state": {"method": "r²SCAN+rVV10", "program": "dft", "energy_above_hull_meV_per_atom": 0, "magnetic_order": "none"}, "notes_on_the_results": {"notes": ["ε∞ is 6.82 and ε₀ is 8.91, and 1/ε∞ − 1/ε₀, as a mean over directions, is 0.0325. The longitudinal polar modes that screen most lie at about 30 meV.", "Electrons, at Γ: the conductivity mass is 0.14, and α uses ⟨√m⟩² = 0.14. Summed over the polar modes, α is 0.26, and with a mean phonon of 30 meV the length √(ħ/2mω) is 29.5 Å. The polaron is bound by 7.9 meV, and its mass is 0.15. None of these numbers for the electrons counts as a value, since in r²SCAN+rVV10 another valley at M, or a flat stretch of the band, lies within 0.05 eV of their edge, and the model leaves that out.", "Holes, at Γ: the conductivity mass is 0.34, and α uses ⟨√m⟩² = 0.53. Summed over the polar modes, α is 0.53, and with a mean phonon of 31 meV the length √(ħ/2mω) is 15.3 Å. The polaron is bound by 16.5 meV, and its mass is 0.39. With the band's anisotropy, the coupling is taken to add to the polaron's mass as α = 0.80 would in a round band. By direction and band, the masses run from about 0.12 to 1.6 or more, so one mass stands for them only roughly.", "The lowest vibration at Γ, at 13 cm⁻¹, is too near zero to tell whether the crystal would distort.", "With so narrow a calculated gap, ε∞ and a light band's mass can be far off, and the polarons' values with them."]}, "run_times": {"this_property": ["r²SCAN+rVV10 finite-difference Γ-point phonons with their ground state (16 atoms, 64 k-points): 11 min on 16 vCPUs (Intel Xeon).", "r²SCAN DFPT permittivity and Born charges with their ground state (16 atoms, 64 k-points, 512-point k-mesh for the field's response in a reduced basis): 3.5 min on 16 vCPUs (AMD EPYC).", "r²SCAN+rVV10 single point with band energies (16 atoms, 36 k-points, bands at 42 k-points): 22 s on 16 vCPUs (AMD EPYC).", "r²SCAN+rVV10 single point with band energies, 3 runs (16 atoms, 36 k-points): from 36 s (bands at 15 k-points) to 45 s (bands at 19 k-points) on 4 vCPUs (AMD EPYC), summing to 2.0 min.", "Together these used 4.0 vCPU-hours."]}}